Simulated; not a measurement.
{"formula": "Y4MgZn2Al", "space_group": "R-3m", "property": "orbital make-up of the electronic states", "method": {"name": "r²SCAN, with Löwdin's projections of the states", "program": "our DFT code", "known_error": "In our tests on 61 crystals, our DFT code and VASP agreed within 0.05 eV on a centre and 1 point on a share nine times in ten, but another choice of orbitals often changes a share by 10 to 60% of itself, and typically moves a centre by 0.1 eV, or by 0.3 for an early metal's d and 0.7 for a metal's p."}, "notes": ["Our DFT code projects the states on free atoms' orbitals, made orthogonal by Löwdin's method, and our own script averages over energy, so counts and shares are approximate.", "A shell's centre is the mean energy of the middle 80% of its filled states, over all its element's atoms, and its marks are the means around their 10% and 90% points. Its count includes its share of the bonds, so a formally empty shell has one too.", "In our tests against measurement (in arXiv:1505.05245 and arXiv:2007.11150), r²SCAN put the d states of Zn and Cd 1.6 to 3.2 eV too high.", "Energies are from the Fermi level, and states are counted down to −17 eV. A shell may have gaps between its marks, so its centre is a mean and needn't be a level. Weight in a distant band can pull a mark far out, and the centre too.", "Densities of states are of both spins, and are converged to about 5%, except beside narrow peaks and in dips. Those at the Fermi level are averaged over about 0.1 eV, so beside a steep edge they take in its tail.", "The rest of the states lies in shells that aren't named, such as most elements' outer s, or in no orbital, as between the atoms. Most metals' empty p shells aren't projected on, so their neighbours' counts and shares take in part of that weight.", "The d shell of Y is wide enough to take in part of the neighbours' states, so its weight in the filled states and at the Fermi level can be too high."], "values": {"filled_shells": {"Y 4d": {"electrons_per_atom": 2.4, "centre_eV": -1.5, "lower_mark_eV": -4.2, "upper_mark_eV": -0.2}, "Zn 3d": {"electrons_per_atom": 9.9, "centre_eV": -7.01, "lower_mark_eV": -7.1, "upper_mark_eV": -7.0}, "Al 3p": {"electrons_per_atom": 2.6, "centre_eV": -1.65, "lower_mark_eV": -4.0, "upper_mark_eV": -0.4}}, "states_at_the_fermi_level_per_eV_per_atom": 0.85, "mean_states_per_eV_per_atom_in_ranges_from_the_fermi_level": {"−1.5 to 0 eV": 0.73, "−0.3 to 0 eV": 0.91, "0 to 0.3 eV": 0.66, "0 to 1.5 eV": 0.68}, "shares_at_the_fermi_level_percent": {"Y 4d": 78, "Al 3p": 6, "Zn 3d": 1, "the rest": 16}, "states_at_the_fermi_level_per_eV_per_atom_of_its_element": {"Y 4d": 1.33, "Zn 3d": 0.02, "Al 3p": 0.38}}, "structure": {"cell": {"a": 5.143, "c": 25.265}, "sites": [["Y", "6c", 0, 0, 0.1285], ["Y", "6c", 0, 0, 0.3789], ["Mg", "3a", 0, 0, 0], ["Zn", "6c", 0, 0, 0.2568], ["Al", "3b", 0, 0, 0.5]], "relaxed_in": "r²SCAN", "starting_structure": "a calculated one from the Alexandria database"}, "ground_state": {"method": "r²SCAN", "program": "our DFT code", "energy_above_hull_meV_per_atom": 34, "magnetic_order": "none"}, "notes_on_the_results": {"notes": ["Within 1.5 eV of the Fermi level the density of states, per eV and atom and averaged over about 0.1 eV, is highest (1.26) at +1.45 eV. Within 1.5 eV of the Fermi level it is lowest (0.38) at +0.85 eV."]}, "run_times": {"this_property": ["Our DFT code, r²SCAN single point with density of states (8 atoms, 8×8×8 k-mesh, 15×15×15 k-mesh for the density of states): 23 s on 16 vCPUs (AMD EPYC)."]}}